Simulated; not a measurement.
{"property": "how strain changes a hop's barrier", "host": "hexagonal La2O3", "formula": "La2O3", "defect": "In on a site of La paired with a vacancy of La", "symbol": "In_La–v_La", "method": "Plane-wave PAW DFT in our DFT code, in a supercell of 120 sites with one k-point away from Γ, Gaussian smearing of 0.01 eV and no symmetry, at 0 K and without vibrations, dispersion or spin–orbit coupling. The starts are the lowest form and the highest saddle of the lowest path for long-range travel that a search with elastic bands had found in r²SCAN, without strain and with an older build. That path keeps the vacancy within 5.6 Å of the guest. r²SCAN relaxed the atoms to 0.005 eV/Å without strain, and to 0.01 at each strain of the series. The saddle, to twice those forces, came from a minimum-mode search that tested its curvature and order once but not its ends, and was mostly followed by relaxations across that mode and our own Newton steps along it. HSE06 and PBEsol each moved the atoms again, without strain. Each method has its own lattice and elastic constants, and its cutoff's middle is 570 eV in r²SCAN, 510 eV in HSE06 and 510 eV in PBEsol. Each relaxed cell was searched for lower electronic states. A strained one starts from the unstrained structure and magnetic order, so another form may come lower under strain. Dipoles come from the stress less the perfect supercell's, averaged over the defect's own symmetry. Charged formation energies have Kumagai and Oba's correction, with r²SCAN's static permittivity and its slope in the strain. Their dipoles take the band edge's own slope, in place of the program's estimated offset. A barrier is a plain difference of energies.", "known_error": "This kind missed its check against measurements. The main methods missed five measured migration volumes, all small, by 93% of their mean size on average. Only one was in a host with a gap, germanium, where r²SCAN has the right sign but over twice the size. No saddle's anisotropy was checked. A migration volume can depend on the supercell's size, mostly in oxides and Ge. In r²SCAN a larger supercell changed 13 of 77 migration volumes by over 10% and 0.5 Å³, with a median of 19% among those. Ten of them were among the 32 in oxides, and two among the five in Ge.", "definitions": "Strain and stress are positive in tension. The conventional cell's a lies along x and its b in the plane of x and y, and tensors are listed as xx, yy, zz, yz, xz and xy. The elastic dipole is minus the formation energy's slope in the strain, with the atoms' chemical potentials fixed. The relaxation volume is that energy's slope in the pressure, where 1 Å³ is 6.24 meV/GPa. It's the crystal's change of volume at a fixed number of sites. An atom's listed neighbours are only its nearest, and may leave out bonds that are over about a tenth longer. So these volumes and the series leave out the new site that a vacancy's atom may take elsewhere, which its formation volume and enthalpy would include. A charged defect's values depend on where its electrons go, and have the Fermi level tied to the valence band's top unless they name the conduction band. Where a strain splits either edge, dipoles and slopes take its mean. In this host two valleys of the valence band's top are nearly level, so its slope is a blend of theirs. The barrier is the saddle's energy over the lowest form's, which needn't lie beside it, and leaves out the defect's formation. The migration dipole is the saddle's less the mean over the lowest form's orientations, and a positive migration volume means that pressure raises the barrier. Under biaxial strain the crystal is a film on the named plane with a free face, and under uniaxial stress a bar along the named direction with free sides, both by linear elasticity. Slopes are for the printed orientation under each equivalent plane or direction. The series takes at each sign the one that lowers the energy most, as if the defect could turn, and does so for the form and the saddle separately, so it gives the easiest copy of this hop, which needn't be enough for long-range travel. The barrier's slopes hold only while a strain splits the lowest form's orientations by less than kT.", "notes": ["Another saddle on the path lay within 0.15 eV of this one, and could become the highest under strain.", "Another form lay within 0.15 eV of the lowest, and could fall below it under strain.", "This charge needn't be the stable one at a given Fermi level.", "Without strain, one such path runs only within one plane, or any equivalent one, and the search found none as low that spreads further.", "In r²SCAN the correction for the charge's images gives +4 Å³ of the relaxation volume of the lowest form, which is less sure for that.", "In r²SCAN the correction for the charge's images gives +4 Å³ of the relaxation volume of the saddle, which is less sure for that."], "host_crystal": {"space_group": "P-3m1", "a_b_c_Å": {"r²SCAN": [3.935, 3.935, 6.127], "HSE06": [3.919, 3.919, 6.139], "PBEsol": [3.906, 3.906, 6.041]}, "volume_per_atom_Å3": {"r²SCAN": 16.43, "HSE06": 16.33, "PBEsol": 15.97}, "bulk_modulus_GPa": {"r²SCAN": 116, "HSE06": 117, "PBEsol": 117}, "elastic_constants_in_r²SCAN_GPa": {"C11": 212, "C12": 127, "C13": 85, "C14": 31, "C24": -31, "C33": 134, "C44": 64, "C56": 31, "C66": 43}, "band_gap_eV": {"r²SCAN": 4.23, "HSE06": 5.28, "PBEsol": 3.77}, "gap_under_pressure_meV_per_GPa": {"r²SCAN": 1.8, "HSE06": 5.2, "PBEsol": 2.1}}, "lowest_form": {"charge": -3, "net_spin_μB": 0, "structure_in_r²SCAN": {"point_group_within_0.1_Å": "m", "in_words": "One In has 4 O at 2.04 to 2.10 Å, and lies 0.57 Å from a site of La, which in the perfect crystal has 7 neighbours at a mean 2.53 Å. A site of La, which in the perfect crystal has 7 neighbours at a mean 2.53 Å, is empty, with 1 O at 2.34 Å, 2 O at 2.52 Å and 4 O at 3.06 to 3.22 Å from its middle. The host's other largest moves are O by 0.79 Å, O by 0.37 Å, O by 0.37 Å and O by 0.35 Å.", "nearest_atoms_Å": ["In 0.00 -1.08 -1.28", "O 0.00 0.86 -1.93", "O -1.77 -2.19 -1.27", "O 1.77 -2.19 -1.27", "O 0.00 -1.22 0.82", "O -2.08 2.28 0.52", "O 2.08 2.28 0.52", "O 0.00 3.68 2.89", "O 2.26 -0.20 2.91", "O -2.26 -0.20 2.91", "O -2.30 -0.07 -3.51", "O 2.30 -0.07 -3.51"]}, "Bader_charges_and_volumes_in_r²SCAN": "In +1.82 e and 15.9 Å³; the perfect host's La +2.09 e and 18.8 Å³; the perfect host's O -1.39 e and 14.8 Å³", "elastic_dipole_eV": {"r²SCAN": [5.9, 3.7, 1.3, 1.3, 0.0, 0.0], "HSE06": [6.0, 3.7, 4.9, 1.3, 0.0, 0.0], "PBEsol": [3.2, 1.2, 4.3, 1.3, 0.0, 0.0]}, "relaxation_volume_Å3": {"r²SCAN": 3.6, "HSE06": 6.7, "PBEsol": 4.9}, "relaxation_volume_with_the_Fermi_level_at_the_conduction_band_Å3": {"r²SCAN": 2.7, "HSE06": 4.2, "PBEsol": 3.9}}, "saddle": {"charge": -3, "net_spin_μB": 0, "structure_in_r²SCAN": {"point_group_within_0.1_Å": "1", "in_words": "One In has 5 O at 2.12 to 2.26 Å, and lies 0.29 Å from a site of La, which in the perfect crystal has 7 neighbours at a mean 2.53 Å. One O has 1 In at 2.13 Å, 1 La at 2.33 Å and 2 La at 2.49 to 2.55 Å, and lies 1.15 Å from a site of O, which in the perfect crystal has 4 neighbours at a mean 2.39 Å. One La lies between the sites, with 2 O at 2.28 to 2.33 Å and 4 O at 2.58 to 2.79 Å. A site of La, which in the perfect crystal has 7 neighbours at a mean 2.53 Å, is empty, with 3 O at 2.17 to 2.26 Å, 1 O at 2.96 Å, 2 O at 3.12 to 3.13 Å and 1 O at 3.53 Å from its middle. A site of La, which in the perfect crystal has 7 neighbours at a mean 2.53 Å, is empty, with 2 O at 2.15 to 2.16 Å, 1 O at 2.65 Å, 3 O at 2.96 to 3.12 Å and 1 O at 3.41 Å from its middle. The host's other largest moves are O by 0.96 Å, O by 0.56 Å, O by 0.54 Å and O by 0.54 Å.", "nearest_atoms_Å": ["In 0.55 -2.27 -0.81", "O 0.68 -0.19 -1.22", "La -0.43 0.74 0.60", "O 2.47 -3.00 -0.27", "O -1.33 -3.14 -0.24", "O -2.93 0.29 0.15", "O -1.22 3.37 0.10", "O 0.39 -1.66 1.33", "O 2.15 1.38 1.23", "O -1.37 1.39 2.57", "O 0.60 -3.99 -2.27", "La 0.55 0.29 -3.66", "La 2.66 1.42 -1.05", "O 3.05 -0.90 -2.54", "O -1.76 -1.15 -2.57", "O 2.78 -0.99 3.79", "O -3.58 2.68 -2.38", "O 0.75 2.75 -2.47", "O -1.54 -1.24 3.96", "O 0.82 2.95 3.89"]}, "Bader_charges_and_volumes_in_r²SCAN": "In +1.84 e and 13.7 Å³; O -1.34 e and 14.5 Å³; La +2.13 e and 21.2 Å³", "elastic_dipole_eV": {"r²SCAN": [5.3, -2.5, 4.8, 2.4, -5.3, 0.7], "HSE06": [6.7, -1.2, 9.2, 2.1, -5.2, 0.8], "PBEsol": [2.7, -5.0, 8.8, 2.3, -5.7, 0.7]}, "relaxation_volume_Å3": {"r²SCAN": 5.0, "HSE06": 9.2, "PBEsol": 7.3}, "relaxation_volume_with_the_Fermi_level_at_the_conduction_band_Å3": {"r²SCAN": 4.1, "HSE06": 6.6, "PBEsol": 6.3}}, "hop": {"largest_moves_between_its_ends": "La by (2.0, -1.2, 2.9) Å, O by (0.0, 0.0, -0.9) Å and O by (0.1, -0.1, 0.9) Å", "barrier_eV": {"r²SCAN": 1.48, "HSE06": 1.52, "PBEsol": 1.52}, "migration_dipole_eV": {"r²SCAN": [0.5, -7.3, 3.6, 2.4, -5.3, 0.7], "HSE06": [1.9, -6.0, 4.3, 2.1, -5.2, 0.8], "PBEsol": [0.6, -7.1, 4.5, 2.3, -5.7, 0.7]}, "migration_volume_Å3": {"r²SCAN": 1.5, "HSE06": 2.6, "PBEsol": 2.4}, "slopes_of_the_barrier": {"meV_per_%_of_biaxial_strain": {"(0 0 1)": {"r²SCAN": 114, "HSE06": 93, "PBEsol": 124}}, "meV_per_%_of_strain_under_uniaxial_stress": {"[1 0 0]": {"r²SCAN": -22, "HSE06": -30, "PBEsol": -20}, "[1 1 0]": {"r²SCAN": -2, "HSE06": -14, "PBEsol": 0}, "[0 1 0]": {"r²SCAN": 90, "HSE06": 91, "PBEsol": 94}}}, "classical_rates_with_an_assumed_prefactor_of_1e13_per_s": {"at_400_°C": {"log10_of_hops_per_s": {"r²SCAN": 1.9, "HSE06": 1.6, "PBEsol": 1.7}, "factor_at_1_GPa_of_pressure": {"r²SCAN": 0.85, "HSE06": 0.76, "PBEsol": 0.77}, "range_of_the_methods_in_decades": 0.4}}}, "agreement_of_the_methods": "Each of the defect's volumes and slopes has 3 methods. Of the 9 that aren't close to zero, they agree on every sign, and their range is a median 39% of the largest size. A repeat with r²SCAN in VASP gave no value of the migration volume. Its relaxation didn't finish.", "series_in_r²SCAN": {"hydrostatic_pressure": {"volume_change_%": [-1.5, 0.0, 1.5], "pressure_GPa": [1.79, 0.0, -1.68], "lowest_form": {"mean_distance_from_In_to_its_4_nearest_O_Å": [2.077, 2.081, 2.086], "mean_distance_from_an_empty_site_of_La_to_its_neighbours_Å": [2.796, 2.828, 2.861]}, "saddle": {"mean_distance_from_In_to_its_5_nearest_O_Å": [2.17, 2.176, 2.183], "mean_distance_from_an_empty_site_of_La_to_its_neighbours_less_any_that_has_left_its_site_Å": [2.748, 2.771, 2.795]}, "barrier_eV": [1.491, 1.477, 1.458]}, "biaxial_strain_on_(0 0 1)": {"strain_%": [-2.0, -1.0, 0.0, 1.0, 2.0], "stress_GPa": [-5.02, -2.41, 0.0, 2.2, 4.2], "volume_change_per_unit_strain": 0.73, "lowest_form": {"mean_distance_from_In_to_its_4_nearest_O_Å": [2.061, 2.071, 2.081, 2.091, 2.101], "mean_distance_from_an_empty_site_of_La_to_its_neighbours_Å": [2.792, 2.81, 2.828, 2.847, 2.866]}, "saddle": {"mean_distance_from_In_to_its_5_nearest_O_Å": [2.172, 2.174, 2.176, 2.18, 2.185], "mean_distance_from_an_empty_site_of_La_to_its_neighbours_less_any_that_has_left_its_site_Å": [2.747, 2.758, 2.771, 2.788, 2.809]}, "barrier_eV": [1.173, 1.344, 1.477, 1.568, 1.605]}, "uniaxial_stress_along_[1 0 0]_unless_another_is_named": {"strain_%": [-1.0, 0.0, 1.0], "stress_GPa": [-0.89, 0.0, 0.87], "volume_change_per_unit_strain": 0.14, "lowest_form": {"direction": ["[1 1 0]", null, "[1 0 0]"], "mean_distance_from_In_to_its_4_nearest_O_Å": [2.08, 2.081, 2.083], "mean_distance_from_an_empty_site_of_La_to_its_neighbours_Å": [2.826, 2.828, 2.834]}, "saddle": {"direction": ["[0 1 0]", null, "[1 0 0]"], "mean_distance_from_In_to_its_5_nearest_O_Å": [2.181, 2.176, 2.176], "mean_distance_from_an_empty_site_of_La_to_its_neighbours_less_any_that_has_left_its_site_Å": [2.774, 2.771, 2.772]}, "barrier_eV": [1.385, 1.477, 1.454]}}, "run_times": ["r²SCAN relaxation and search for lower states of the perfect supercell, in our DFT code (120 atoms): 177 s on 8 vCPUs (AMD EPYC).", "r²SCAN relaxation and search for lower states, in our DFT code (119 atoms): 194 s on 8 vCPUs (AMD EPYC).", "r²SCAN relaxations and searches for lower states under strain of the perfect supercell, in our DFT code, 5 runs (120 atoms): 315 to 698 s each on 8 vCPUs (AMD EPYC).", "r²SCAN relaxations and searches for lower states under strain, in our DFT code (119 atoms): 1,856 s on 8 vCPUs (AMD EPYC).", "r²SCAN saddle search and search for lower states, in our DFT code (119 atoms): 2,151 s on 8 vCPUs (Intel Xeon).", "r²SCAN saddle searches and searches for lower states under strain, in our DFT code (119 atoms): 2,010 s on 8 vCPUs (AMD EPYC).", "HSE06 relaxation and search for lower states of the perfect supercell, in our DFT code (120 atoms): 48 s on one H200.", "HSE06 relaxation and search for lower states, in our DFT code (119 atoms): 27 s on one H200.", "HSE06 saddle search and search for lower states, in our DFT code (119 atoms): 31 s on one H200.", "PBEsol relaxation and search for lower states of the perfect supercell, in our DFT code (120 atoms): 154 s on 8 vCPUs (AMD EPYC).", "PBEsol relaxation and search for lower states, in our DFT code (119 atoms): 135 s on 8 vCPUs (AMD EPYC).", "PBEsol saddle search and search for lower states, in our DFT code (119 atoms): 136 s on 8 vCPUs (AMD EPYC)."]}